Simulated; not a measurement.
{"film": "organosilicate glass (SiCOH) with two methyl groups to three Si", "guest": "Nb", "charge": "+1", "method": "Plane-wave PAW DFT in our DFT code, at Γ, in fixed periodic cells with one added atom of the guest. Many starts were proposed by a learned potential, and r²SCAN found every structure here, with a cutoff of 330 eV, coarse grids and a held total spin. Energies are single points at those structures, with a free spin and the program's search for lower electronic states, in r²SCAN, r²SCAN+rVV10 and PBEsol at 570 eV, and in HSE06 and DD-PBE0 at 510 eV. (The cutoffs are smooth, and the program's warnings quote their upper ends, 10% higher.) Another method may prefer another site, spin or path than r²SCAN's. DD-PBE0 is PBE0 with 1/ε∞ of exact exchange, here 0.48. A full shell with a wide gap was tested for a magnetic state only in r²SCAN. There is no spin–orbit coupling, and no thermal or zero-point term. A cell's highest filled and lowest empty Kohn–Sham levels are given where they lie at the guest, shifted for its images, which can put them outside the gap.", "cells": "The film is modelled by 5 periodic cells, with no surface, which were chosen from 12 for a low energy and a wide gap. Each was built from chosen groups, with no dangling bond, by Wooten, Winer and Weaire's bond switching on our own rough springs, at a chosen 1.45 g/cm³, so its chemistry is assumed, and a deposited film has more defects. The learned potential PET-MAD-S 1.6 then relaxed each, with or without a brief anneal, and kept whichever of 50 or more local disturbances lowered it, and r²SCAN+rVV10 relaxed it to zero stress. This record uses 4 of them.", "check_against_measurements": "This film and charge haven't been checked. In the method's main check, which it missed, singly charged ions' barriers in SiO₂ and As₂Se₃ were about a quarter too low. Six looser comparisons were from 56% too low to 31% too high, and four disputed or doubtful measurements were missed by factors of 2 to 9.", "known_errors": "Cells' barriers scatter by a median 21% of their mean. A missed chain leaves a barrier too high, and a missed site too low. Searched twice as hard from another seed, 11 barriers under 2.8 eV moved by a mean of 7% (37% at worst). Higher ones are usually too high: 11 moved by a mean of 12% (39% at worst), mostly downwards. The RPA, at r²SCAN's structures, differed from 113 full shells' barriers by a mean of 4%, and VASP's r²SCAN from 14 barriers by 1%. In cells four times as large, 9 barriers at charge +1 moved by a mean of 1.4%, and 3 other saddles weren't found again. Real films have rarer and deeper traps, and other defects, than a few small cells do.", "film_alone": {"atoms_in_a_cell": {"Si": 27, "C": 18, "O": 45, "H": 54}, "density_g_per_cm3": 1.6, "r²SCAN_permittivity_at_Γ_as_a_median_of_three_cells": {"static": 3.08, "optical": 2.09}, "gap_at_Γ_eV": {"r²SCAN": 6.3, "r²SCAN+rVV10": 6.16, "PBEsol": 5.66, "HSE06": 7.13, "DD-PBE0": 9.95}}, "definitions": "A cell's barrier is the highest top on the lowest chain of hops found that takes the guest from its lowest site to a site at least 10 Å away, and counts from the lowest site. The search, in r²SCAN, pulled the guest from the low sites in many directions, ran elastic bands between some of them, converged the saddles that mattered, and relaxed to both sides of each. The other methods were run only at the first site and r²SCAN's one or two highest tops, so they can miss their own highest. It's that atom's own barrier, with no field and no other defect. The charge is the whole cell's, and the barrier has no correction for its images. The film's strain energy is that of its atoms as they stand, with the guest taken away, over the untouched film. Its lasting change compares the last site with the first, each emptied and relaxed. Two of the film's atoms count as bonded up to 0.33 Å over their covalent radii's sum, unless both are Si, Ge, B or P and they share two or more N, O or C neighbours. A bond is listed as broken or made only if their distance also changes by over 0.5 Å, and a metal's contacts with metals, Si or Ge aren't listed.", "this_charge's_mean_energy_over_the_stablest_at_mid-gap_eV": {"r²SCAN": 0.0, "HSE06": 0.0}, "mean_barrier_eV": {"r²SCAN": 2.04, "r²SCAN+rVV10": 2.07, "PBEsol": 1.95, "HSE06": 1.95, "DD-PBE0": 2.05}, "methods_spread_percent_of_r²SCAN's": 6, "methods_agree_on_the_cells'_order": true, "rates": {"about": "log₁₀ of the rate a second of such a move, from each method's mean barrier, with an assumed prefactor of 10¹³ a second, no field, and the film and the charge unchanged. An error of 0.2 eV is 1.5 powers of ten at 400 °C.", "100 °C": {"r²SCAN": -14.6, "r²SCAN+rVV10": -15.0, "PBEsol": -13.3, "HSE06": -13.3, "DD-PBE0": -14.7, "r²SCAN's_slowest_and_fastest_cells": [-17.1, -11.7]}, "400 °C": {"r²SCAN": -2.3, "r²SCAN+rVV10": -2.5, "PBEsol": -1.6, "HSE06": -1.6, "DD-PBE0": -2.3, "r²SCAN's_slowest_and_fastest_cells": [-3.7, -0.7]}}, "by_cell": {"cell 1": {"search": "795 pulls (23 of them drawing together atoms of the film that had lost a bond) and 31 bands met 563 sites and 44 converged saddles, in 46,538 force calls, of which the last 8,491 gained little or nothing.", "barrier_eV": {"r²SCAN": 1.83, "r²SCAN+rVV10": 1.81, "PBEsol": 1.79, "HSE06": 1.76, "DD-PBE0": 1.79}, "r²SCAN": {"lowest_site": {"film's_bonds_changed": {"broken": {"C–H": 1}}, "neighbours_Å": "H 1.75, C 2.18, O 2.27, O 2.31, O 2.46, O 2.46", "guest's_Bader_charge_e": 1.73, "cell's_moment_μB": 2.0, "guest's_Hirshfeld_moment_μB": 1.67, "highest_filled_level": {"over_the_film's_valence_edge_eV": 2.31, "share_on_the_guest": 0.71}, "lowest_empty_level": {"over_the_film's_valence_edge_eV": 4.33, "share_on_the_guest": 0.67}, "film's_strain_energy_eV": 6.3, "atoms_within_3.6_Å_of_the_guest_xyz": "H -1.29 -0.08 -1.18; C 1.20 1.20 -1.36; O -0.60 0.42 2.15; O 1.00 -2.00 -0.57; O -0.85 2.30 -0.01; O -1.21 -2.05 0.64; H 1.03 0.68 -2.31; H 2.27 1.34 -1.21; O 1.87 -0.06 2.26; Si 0.23 2.70 -1.22; Si -0.20 -3.09 -0.13; Si 0.66 0.39 3.26; Si -2.23 0.53 2.50"}, "highest_top": {"distance_from_the_lowest_site_Å": 5.1, "film's_bonds_changed_since_then": {"made": {"C–H": 1}}, "neighbours_Å": "H 1.83, O 2.30, O 2.30, O 2.33", "guest's_Bader_charge_e": 1.12, "cell's_moment_μB": 2.0, "guest's_Hirshfeld_moment_μB": 1.73, "highest_filled_level": {"over_the_film's_valence_edge_eV": 3.35, "share_on_the_guest": 0.51}, "lowest_empty_level": {"over_the_film's_valence_edge_eV": 4.49, "share_on_the_guest": 0.57}, "film's_strain_energy_eV": 1.14, "atoms_within_3.6_Å_of_the_guest_xyz": "H -0.37 0.90 -1.56; O -1.01 -2.04 -0.32; O -1.74 1.22 0.89; O 0.57 2.17 0.63; C 0.61 0.77 -2.35; H 1.65 0.70 -2.01; O 1.42 -2.34 -0.97; Si -0.96 2.68 0.96; Si -0.07 -2.67 -1.54; O 3.10 -0.64 -0.08; O -2.87 -1.08 1.24; Si -3.18 0.43 0.79; H 0.49 1.78 -2.76; H 0.17 0.64 3.33; H 2.19 -0.56 2.58; O -0.34 -1.86 -2.92; Si -2.47 -2.44 0.41"}, "hops": [{"top_eV": 1.2, "top_is": "the highest point of a pull or a band, as no saddle converged", "neighbours_at_the_top_Å": "H 1.71, C 2.19, O 2.32, O 2.38, O 2.45, O 2.56", "next_site_eV": 0.19, "neighbours_there_Å": "H 1.75, C 2.15, O 2.29, O 2.37, O 2.39, O 2.80", "guest_moves_Å": 2.4, "film's_largest_move_Å": 3.2, "lesser_sites_passed": 5}, {"top_eV": 1.08, "top_is": "the highest point of a pull or a band, as no saddle converged", "neighbours_at_the_top_Å": "H 1.77, C 2.10, O 2.16, H 2.19, O 2.39, O 2.58", "next_site_eV": 0.19, "neighbours_there_Å": "H 1.75, C 2.15, O 2.30, O 2.34, O 2.40, O 2.81", "guest_moves_Å": 0.0, "film's_largest_move_Å": 0.9, "lesser_sites_passed": 2}, {"top_eV": 1.33, "neighbours_at_the_top_Å": "O 2.26, O 2.30", "next_site_eV": 0.76, "neighbours_there_Å": "O 2.27, O 2.29, O 2.37, O 2.54", "guest_moves_Å": 2.5, "film's_largest_move_Å": 2.0, "lesser_sites_passed": 4}, {"top_eV": 1.83, "neighbours_at_the_top_Å": "H 1.83, O 2.30, O 2.30, O 2.33", "next_site_eV": 0.38, "neighbours_there_Å": "H 1.71, C 2.21, O 2.27, O 2.32, O 2.37, O 2.42", "guest_moves_Å": 1.3, "film's_largest_move_Å": 1.0, "lesser_sites_passed": 1}, {"top_eV": 1.68, "top_is": "the highest point of a pull or a band, as no saddle converged", "neighbours_at_the_top_Å": "H 1.74, O 2.22, C 2.24, O 2.42, O 2.49, O 2.73, O 2.80", "next_site_eV": 1.11, "neighbours_there_Å": "H 1.75, C 2.11, O 2.33, H 2.33, O 2.34, O 2.36", "guest_moves_Å": 2.3, "film's_largest_move_Å": 3.1, "lesser_sites_passed": 1}, {"top_eV": 1.67, "neighbours_at_the_top_Å": "H 1.76, C 2.10, O 2.24, H 2.38, O 2.75, O 2.89", "next_site_eV": 1.22, "neighbours_there_Å": "H 1.77, C 2.13, O 2.27, O 2.27, O 2.68", "guest_moves_Å": 2.7, "film's_largest_move_Å": 2.8, "lesser_sites_passed": 1}], "film's_bonds_changed_at_the_end": {"broken": {"C–H": 1}, "made": {"C–H": 1}}, "lasting_change_in_the_film_eV": 0.0}}, "cell 2": {"search": "12 paths that a learned potential proposed, 325 pulls (9 of them drawing together atoms of the film that had lost a bond) and 15 bands met 230 sites and 54 converged saddles, in 18,333 force calls, of which the last 4,193 gained little or nothing.", "barrier_eV": {"r²SCAN": 2.06, "r²SCAN+rVV10": 2.11, "PBEsol": 2.02, "HSE06": 1.91, "DD-PBE0": 1.98}, "r²SCAN": {"lowest_site": {"film's_bonds_changed": {"broken": {"C–H": 1}}, "neighbours_Å": "H 1.76, C 2.26, O 2.29, H 2.33, O 2.37, O 2.42, O 2.46", "guest's_Bader_charge_e": 1.71, "cell's_moment_μB": 2.0, "guest's_Hirshfeld_moment_μB": 1.68, "highest_filled_level": {"over_the_film's_valence_edge_eV": 2.2, "share_on_the_guest": 0.69}, "lowest_empty_level": {"over_the_film's_valence_edge_eV": 4.39, "share_on_the_guest": 0.55}, "film's_strain_energy_eV": 6.0, "atoms_within_3.6_Å_of_the_guest_xyz": "H -0.21 1.49 -0.92; C 0.93 -1.96 -0.65; O -1.57 -0.56 -1.56; H -1.19 1.81 0.86; O 2.02 0.36 -1.19; O -1.90 -1.29 0.77; O 1.51 1.02 1.64; H 0.54 -2.28 -1.62; H 0.81 -2.74 0.09; C -1.16 1.74 1.97; Si 2.54 -1.17 -0.73; H -1.68 0.85 2.32; H 0.83 -1.93 2.25; Si -2.76 -1.28 -0.66; Si 0.55 1.97 2.63; O 3.12 -0.88 0.79; Si -1.44 -0.02 -3.13; C -0.08 -1.97 2.86; O 0.12 -0.21 -3.47; Si -1.56 -2.49 1.90; Si 3.12 0.55 1.53; H -0.20 -1.02 3.38"}, "highest_top": {"distance_from_the_lowest_site_Å": 5.6, "film's_bonds_changed_since_then": {"made": {"C–H": 1}}, "neighbours_Å": "H 1.88, O 2.25, H 2.26, O 2.28", "guest's_Bader_charge_e": 1.12, "cell's_moment_μB": 2.0, "guest's_Hirshfeld_moment_μB": 1.76, "highest_filled_level": {"over_the_film's_valence_edge_eV": 2.68, "share_on_the_guest": 0.47}, "lowest_empty_level": {"over_the_film's_valence_edge_eV": 3.82, "share_on_the_guest": 0.51}, "film's_strain_energy_eV": 1.45, "atoms_within_3.6_Å_of_the_guest_xyz": "H 1.16 -1.47 0.18; O 0.91 1.61 1.28; H -1.77 1.38 0.28; O 0.95 0.95 -1.85; C 1.97 -1.29 -0.79; C -1.74 1.61 1.38; H -1.81 0.70 1.99; H -0.41 -1.28 -2.51; Si 2.46 0.35 -1.43; H 1.65 -1.99 -1.57; Si -0.28 2.69 1.75; O 3.05 1.21 -0.18; Si 2.59 1.58 1.34; H 2.81 -1.75 -0.26; H -1.94 -1.67 2.12; H -0.52 -2.85 -1.67; C -0.92 -2.24 -2.48; Si 0.12 1.89 -2.96"}, "hops": [{"top_eV": 1.13, "top_is": "the highest point of a pull or a band, as no saddle converged", "neighbours_at_the_top_Å": "H 1.80, O 2.15, O 2.18, O 2.20, C 2.23", "next_site_eV": 0.42, "neighbours_there_Å": "H 1.75, O 2.18, C 2.21, O 2.24, O 2.29, O 2.42", "guest_moves_Å": 1.5, "film's_largest_move_Å": 1.2, "lesser_sites_passed": 1}, {"top_eV": 0.98, "neighbours_at_the_top_Å": "H 1.74, O 2.20, C 2.21, O 2.30, O 2.31, O 2.88", "next_site_eV": 0.3, "neighbours_there_Å": "H 1.78, C 2.13, O 2.19, O 2.23, O 2.82", "guest_moves_Å": 2.2, "film's_largest_move_Å": 5.2, "lesser_sites_passed": 1}, {"top_eV": 0.65, "neighbours_at_the_top_Å": "H 1.77, C 2.17, O 2.20, O 2.38, O 2.69, O 2.84", "next_site_eV": 0.46, "neighbours_there_Å": "H 1.78, C 2.13, O 2.22, O 2.33, O 2.62", "guest_moves_Å": 1.4, "film's_largest_move_Å": 1.0}, {"top_eV": 2.06, "top_is": "the highest point of a pull or a band, as no saddle converged", "neighbours_at_the_top_Å": "H 1.88, O 2.25, H 2.26, O 2.28", "next_site_eV": 1.03, "neighbours_there_Å": "H 1.77, O 2.14, O 2.18, C 2.25, H 2.52", "guest_moves_Å": 1.6, "film's_largest_move_Å": 2.3, "lesser_sites_passed": 1}, {"top_eV": 1.62, "neighbours_at_the_top_Å": "H 1.76, O 2.14, C 2.15, H 2.24, H 2.30", "next_site_eV": 1.08, "neighbours_there_Å": "H 1.75, O 2.16, C 2.17, O 2.19, H 2.29", "guest_moves_Å": 3.2, "film's_largest_move_Å": 2.5, "lesser_sites_passed": 1}, {"top_eV": 1.64, "top_is": "the highest point of a pull or a band, as no saddle converged", "neighbours_at_the_top_Å": "H 1.76, C 2.05, H 2.36, O 2.37, H 2.49, O 2.64", "next_site_eV": 0.67, "neighbours_there_Å": "H 1.74, C 2.14, H 2.17, O 2.19, H 2.41, O 2.52", "guest_moves_Å": 2.0, "film's_largest_move_Å": 1.9, "lesser_sites_passed": 1}], "film's_bonds_changed_at_the_end": {"broken": {"C–H": 1}, "made": {"C–H": 1}}, "lasting_change_in_the_film_eV": 0.0}}, "cell 3": {"search": "281 pulls (28 of them drawing together atoms of the film that had lost a bond) and 10 bands met 209 sites and 9 converged saddles, in 13,620 force calls, of which the last 4,355 gained little or nothing.", "barrier_eV": {"r²SCAN": 2.23, "r²SCAN+rVV10": 2.26, "PBEsol": 1.98, "HSE06": 2.14, "DD-PBE0": 2.37}, "r²SCAN": {"lowest_site": {"film's_bonds_changed": {"broken": {"C–H": 1}}, "neighbours_Å": "H 1.76, C 2.16, O 2.25, O 2.31, O 2.34, O 2.72", "guest's_Bader_charge_e": 1.73, "cell's_moment_μB": 2.0, "guest's_Hirshfeld_moment_μB": 1.68, "highest_filled_level": {"over_the_film's_valence_edge_eV": 1.98, "share_on_the_guest": 0.69}, "lowest_empty_level": {"over_the_film's_valence_edge_eV": 3.63, "share_on_the_guest": 0.65}, "film's_strain_energy_eV": 5.82, "atoms_within_3.6_Å_of_the_guest_xyz": "H 0.55 1.43 0.87; C -2.12 0.15 0.35; O 1.05 1.05 -1.68; O 0.16 -1.41 1.82; O 2.05 -1.09 0.29; H -2.13 1.19 -0.02; O -0.61 -2.39 -1.14; H -2.71 -0.47 -0.34; Si 1.81 -1.33 1.94; Si 1.29 -0.08 -2.90; O -0.10 -0.86 -3.13; H 1.88 0.98 2.68; Si -2.75 0.17 2.07; Si 2.09 2.39 -1.42; O 2.42 -1.09 -2.33; Si 2.85 -1.85 -0.96; Si -1.16 -2.27 2.46"}, "highest_top": {"distance_from_the_lowest_site_Å": 8.8, "film's_bonds_changed_since_then": {"made": {"C–H": 1}}, "neighbours_Å": "H 1.82, H 1.95, O 2.31, O 2.44, O 2.51", "guest's_Bader_charge_e": 1.26, "cell's_moment_μB": 2.0, "guest's_Hirshfeld_moment_μB": 1.7, "highest_filled_level": {"over_the_film's_valence_edge_eV": 2.55, "share_on_the_guest": 0.42}, "lowest_empty_level": {"over_the_film's_valence_edge_eV": 3.72, "share_on_the_guest": 0.62}, "film's_strain_energy_eV": 2.29, "atoms_within_3.6_Å_of_the_guest_xyz": "H -0.29 -1.23 1.32; H -1.83 -0.41 0.54; O 0.55 1.82 1.31; C 0.74 -2.04 1.02; O 2.31 0.17 0.75; O -0.84 1.37 -1.93; C -2.44 -0.42 -0.45; H 0.40 -2.82 0.33; H -2.39 -1.45 -0.83; Si 2.46 -1.50 0.65; Si 1.86 1.10 2.02; Si -2.39 0.79 -1.83; H 0.65 -2.48 2.02; O 2.82 -1.73 -0.90; H -3.43 -0.32 0.02; O 1.38 0.16 3.25"}, "hops": [{"top_eV": 1.93, "top_is": "the highest point of a pull or a band, as no saddle converged", "neighbours_at_the_top_Å": "H 1.79, H 1.83, C 2.22, O 2.26, O 2.27", "next_site_eV": 0.15, "neighbours_there_Å": "H 1.76, C 2.16, O 2.21, O 2.32, O 2.43, O 2.84", "guest_moves_Å": 4.4, "film's_largest_move_Å": 3.9, "lesser_sites_passed": 8}, {"top_eV": 2.18, "top_is": "the highest point of a pull or a band, as no saddle converged", "neighbours_at_the_top_Å": "H 1.76, C 2.08, O 2.16, O 2.50", "next_site_eV": 0.98, "neighbours_there_Å": "H 1.76, C 2.15, O 2.28, O 2.32", "guest_moves_Å": 2.9, "film's_largest_move_Å": 5.7, "lesser_sites_passed": 1}, {"top_eV": 2.09, "top_is": "the highest point of a pull or a band, as no saddle converged", "neighbours_at_the_top_Å": "H 1.76, C 2.10, O 2.25, O 2.31, O 2.75", "next_site_eV": 0.69, "neighbours_there_Å": "H 1.75, C 2.21, O 2.34, O 2.43, O 2.49, O 2.52, O 2.57", "guest_moves_Å": 1.1, "film's_largest_move_Å": 1.3}, {"top_eV": 1.38, "top_is": "the highest point of a pull or a band, as no saddle converged", "neighbours_at_the_top_Å": "H 1.78, C 2.17, O 2.30, O 2.34, O 2.41", "next_site_eV": 0.25, "neighbours_there_Å": "H 1.76, C 2.17, O 2.24, O 2.29, O 2.29", "guest_moves_Å": 4.3, "film's_largest_move_Å": 3.2, "lesser_sites_passed": 6}, {"top_eV": 2.21, "top_is": "the highest point of a pull or a band, as no saddle converged", "neighbours_at_the_top_Å": "H 1.80, O 2.26, O 2.27, O 2.47", "next_site_eV": 0.75, "neighbours_there_Å": "H 1.74, O 2.19, C 2.22, O 2.29, O 2.30", "guest_moves_Å": 1.1, "film's_largest_move_Å": 3.7, "lesser_sites_passed": 3}, {"top_eV": 2.23, "top_is": "the highest point of a pull or a band, as no saddle converged", "neighbours_at_the_top_Å": "H 1.82, H 1.95, O 2.31, O 2.44, O 2.51", "next_site_eV": 1.27, "neighbours_there_Å": "H 1.75, C 2.12, O 2.15, H 2.24, H 2.55, O 2.88", "guest_moves_Å": 2.4, "film's_largest_move_Å": 2.9, "lesser_sites_passed": 2}], "film's_bonds_changed_at_the_end": {"broken": {"C–H": 1}, "made": {"C–H": 1}}, "lasting_change_in_the_film_eV": 0.0}}, "cell 4": {"search": "5 paths that a learned potential proposed, 200 pulls (8 of them drawing together atoms of the film that had lost a bond) and 5 bands met 172 sites and 19 converged saddles, in 11,309 force calls, of which the last 4,145 gained little or nothing.", "barrier_eV": {"r²SCAN": 2.03, "r²SCAN+rVV10": 2.09, "PBEsol": 2.0, "HSE06": 1.98, "DD-PBE0": 2.07}, "r²SCAN": {"lowest_site": {"film's_bonds_changed": {"broken": {"C–H": 1}}, "neighbours_Å": "H 1.74, C 2.20, O 2.24, O 2.29, O 2.39", "guest's_Bader_charge_e": 1.66, "cell's_moment_μB": 2.0, "guest's_Hirshfeld_moment_μB": 1.71, "highest_filled_level": {"over_the_film's_valence_edge_eV": 2.04, "share_on_the_guest": 0.71}, "lowest_empty_level": {"over_the_film's_valence_edge_eV": 4.06, "share_on_the_guest": 0.62}, "film's_strain_energy_eV": 5.65, "atoms_within_3.6_Å_of_the_guest_xyz": "H 0.74 -0.80 1.36; C -2.18 -0.05 0.27; O 0.85 -1.19 -1.70; O 1.11 1.99 -0.19; O -0.62 1.70 1.56; H -2.41 -1.03 0.70; H -2.77 0.09 -0.64; Si -2.27 1.33 1.44; O -0.55 -2.94 -0.47; Si 0.50 2.79 1.14; Si 0.03 -2.64 -1.95; O 2.22 0.92 -2.26; Si 2.26 -0.68 -2.48; Si 2.20 2.29 -1.43"}, "highest_top": {"distance_from_the_lowest_site_Å": 8.1, "film's_bonds_changed_since_then": {"broken": {"C–H": 1}, "made": {"C–H": 1}}, "neighbours_Å": "H 1.75, C 2.07, H 2.17, H 2.29", "guest's_Bader_charge_e": 1.55, "cell's_moment_μB": 2.0, "guest's_Hirshfeld_moment_μB": 1.8, "highest_filled_level": {"over_the_film's_valence_edge_eV": 0.52, "share_on_the_guest": 0.72}, "lowest_empty_level": {"over_the_film's_valence_edge_eV": 1.78, "share_on_the_guest": 0.7}, "film's_strain_energy_eV": 5.26, "atoms_within_3.6_Å_of_the_guest_xyz": "H -1.53 0.83 -0.20; C 1.00 -0.13 -1.81; H 1.59 0.87 1.18; H 0.93 -0.70 1.97; C 1.08 0.40 2.06; H 0.19 0.93 2.40; H 1.08 0.89 -2.21; H 0.45 -0.79 -2.50; H -0.57 -2.76 -0.95; Si 2.68 -0.78 -1.37; O 2.46 -2.18 -0.59; O 3.35 0.25 -0.31; H -2.44 -1.34 -2.15"}, "hops": [{"top_eV": 1.35, "neighbours_at_the_top_Å": "H 1.81, O 2.34, O 2.36, O 2.36", "next_site_eV": 0.64, "neighbours_there_Å": "H 2.18, O 2.31, O 2.35, O 2.38, H 2.49", "guest_moves_Å": 0.8, "film's_largest_move_Å": 2.7, "lesser_sites_passed": 1}, {"top_eV": 1.09, "top_is": "the highest point of a pull or a band, as no saddle converged", "neighbours_at_the_top_Å": "O 2.26, O 2.33", "next_site_eV": 0.09, "neighbours_there_Å": "H 1.77, C 2.22, O 2.31, O 2.31, O 2.38, O 2.45", "guest_moves_Å": 4.0, "film's_largest_move_Å": 2.3, "lesser_sites_passed": 4}, {"top_eV": 1.22, "top_is": "a site with next to no barrier beside it", "neighbours_at_the_top_Å": "H 1.74, C 2.09, O 2.19, O 2.22, H 2.50", "next_site_eV": 0.87, "neighbours_there_Å": "H 1.74, C 2.18, O 2.25, O 2.27, O 2.29, H 2.49", "guest_moves_Å": 1.9, "film's_largest_move_Å": 2.0, "lesser_sites_passed": 2}, {"top_eV": 1.21, "top_is": "the highest point of a pull or a band, as no saddle converged", "neighbours_at_the_top_Å": "H 1.73, C 2.13, O 2.21, O 2.35, H 2.50, O 2.69", "next_site_eV": 0.81, "neighbours_there_Å": "H 1.74, C 2.19, H 2.25, O 2.26, O 2.28, O 2.37", "guest_moves_Å": 0.2, "film's_largest_move_Å": 1.7}, {"top_eV": 1.37, "neighbours_at_the_top_Å": "H 1.77, C 2.14, O 2.16, H 2.17, H 2.40, O 2.54", "next_site_eV": 0.74, "neighbours_there_Å": "H 1.77, H 2.11, C 2.13, O 2.17, H 2.44, O 2.68", "guest_moves_Å": 1.1, "film's_largest_move_Å": 4.0, "lesser_sites_passed": 2}, {"top_eV": 2.03, "neighbours_at_the_top_Å": "H 1.75, C 2.07, H 2.17, H 2.29", "next_site_eV": 0.78, "neighbours_there_Å": "H 1.76, C 2.30, O 2.34, O 2.37, O 2.41, O 2.42, O 2.69", "guest_moves_Å": 4.5, "film's_largest_move_Å": 3.8, "lesser_sites_passed": 4}], "film's_bonds_changed_at_the_end": {"broken": {"C–H": 1}, "made": {"C–H": 1}}, "lasting_change_in_the_film_eV": 0.0}}}, "doubts": ["Some of these results are doubtful; see the notes after them."], "notes_on_the_results": {"doubts": ["At the highest top in cell 1, the state in HSE06 and DD-PBE0 has a moment of about 4 μB, but the structure was found with 2.", "At the highest top in cell 1, the program questions the state or energy in HSE06 and DD-PBE0 (changed_orbitals).", "The highest top in cell 2 is the highest point of a pull or a band, as no saddle converged, so it's rough.", "The highest top in cell 3 is the highest point of a pull or a band, as no saddle converged, so it's rough."]}, "run_times": ["further relaxations at one charge, in r²SCAN at the searches' cutoff, in our DFT code, 4 runs (145 atoms): 159 to 223 s each on one H100.", "a stretch of the search for hops, in r²SCAN at the searches' cutoff, in our DFT code, 11 runs (145 atoms): 680 to 4,258 s each on one H100.", "searches for saddles and their ends with a learned potential, and not DFT, 8 runs (145 atoms): 736 to 1,091 s each on one shared H100.", "bands that could complete a lower chain, in r²SCAN at the searches' cutoff, in our DFT code, 3 runs (145 atoms): 77 to 225 s each on one H100.", "single points in r²SCAN, with the search for lower states, in our DFT code, 12 runs (144 to 145 atoms): 207 to 1,289 s each on 8 vCPUs (AMD EPYC 9755).", "single points in r²SCAN, then r²SCAN+rVV10, then PBEsol, with the search for lower states, in our DFT code, 10 runs (145 atoms): 263 to 720 s each on 8 vCPUs (AMD EPYC 9755).", "single points in HSE06, then DD-PBE0, with the search for lower states, in our DFT code, 10 runs (145 atoms): 38 to 78 s each on one H100.", "relaxations of the film with the guest taken out, in r²SCAN at the searches' cutoff, in our DFT code, 4 runs (144 atoms): 381 to 439 s each on 4 vCPUs (AMD EPYC, AMD EPYC 9755).", "saddles from proposed paths, in r²SCAN at the searches' cutoff, in our DFT code, 2 runs (145 atoms): 374 to 1,011 s each on one H100."]}